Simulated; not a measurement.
{"formula": "YAu2", "space_group": "I4/mmm", "property": "optical response and colour of a metal", "method": {"name": "r²SCAN", "program": "dft", "known_error": "In our tests on 21 metals, its reflectance near 633 nm missed the measured one by 4 percentage points in the median, but by 19 to 28 in copper, TiN and AuAl₂, and in an earlier test by 38 in VN."}, "notes": ["The spectrum is that of independent particles, without local fields or spin–orbit coupling. The free electrons' damping isn't calculated, but taken as 0.1 eV. The transitions between bands are smeared by 0.1 eV, and their lifetimes, which would smooth peaks and dips, are left out.", "A reflectance is a flat surface's at normal incidence, and the colour is that of its mirror reflection in daylight. They and ε are means over polarisations. The film is free-standing and has that mean ε, and the sunlight is AM1.5G. The sphere is far smaller than the wavelength, and a value for a range is a mean over photon energy. The dip is the lowest clear local minimum from 390 to 750 nm, and its place is only rough.", "r²SCAN puts the filled d bands of Au too high, so any transitions from them begin too low, in a true metal by some tenths of an eV.", "The lowest plasmon is taken as the first energy at which ε₁ rises through zero with an ε₂ under 2, or under 5 if that zero is sharp. The strongest peak of energy loss can lie far higher. Over 8 eV ε₁ often grazes zero, so the plasmon can be many eV wide, and another zero could have counted. Its energy hasn't been tested against measurement."], "values": {"unscreened_plasma_energy_of_free_electrons_eV": 4.89, "least_unscreened_plasma_energy_over_polarisations_eV": 4.8, "polarisation_of_plasmon_and_onset": "none, as they are those of the mean ε", "lowest_plasmon_eV": 10.89, "interband_onset_eV": null, "reflectance_percent": {"450 nm": 43, "550 nm": 57, "633 nm": 54, "650 nm": 55}, "permittivity_at_633_nm": {"ε1": 0.52, "ε2": 21}, "dip_in_reflectance": {"wavelength_nm": 480, "reflectance_percent": 42}, "interband_ε2": {"0.5 eV": 6.7, "0.75 eV": 9.3, "1 eV": 11, "1.25 eV": 15, "1.5 eV": 21, "2 eV": 21, "3 eV": 13, "5 eV": 7.4}, "colour_CIELAB": {"L*": 78, "a*": -1, "b*": 11, "C*": 11}, "sunlight_absorbed_by_an_opaque_piece_percent": 47, "daylight_through_a_10_nm_film_percent": 27, "width_of_hyperbolic_range_eV": 0.0, "absorption_of_a_small_sphere_in_water_um2_per_um3": {"400 to 700 nm": 18, "700 to 1350 nm": 5.9}, "mean_interband_ε2_from_800_to_2500_nm": 13}, "structure": {"cell": {"a": 3.727, "c": 9.014}, "sites": [["Y", "2a", 0, 0, 0], ["Au", "4e", 0, 0, 0.3347]], "relaxed_in": "r²SCAN", "starting_structure": "a calculated one from the Materials Project"}, "ground_state": {"method": "r²SCAN", "program": "dft", "energy_above_hull_meV_per_atom": 0, "magnetic_order": "none"}, "notes_on_the_results": {"notes": ["The free electrons' plasma energy is 4.89 eV (4.8 across c and 5.1 along c). The mean ε₁ first rises through zero at 0.99 eV, but with an ε₂ of 13 that is too damped to count as a plasmon. The lowest zero that is sharp, or has little loss, is the plasmon at 10.89 eV.", "Up to 8 eV, the mean ε₂ of the transitions between bands has local peaks of 24 at 1.7 eV, 13 at 2.9 eV, 9.6 at 4.6 eV and 10 at 6.1 eV. It is already over 1 at 0.3 eV, the lowest energy that is looked at, so no onset is given. A clear window, in which it stays under 1 just above the plasmon, is looked for only where the plasmon lies under 5 eV.", "At 633 nm, by axis, ε is 1.3 + 23i across c and −1.1 + 17i along c. Depending on the polarisation, it reflects 55% across c and 53% along c, a contrast of 3 points by the unrounded values.", "Between 0.5 and 5 eV, a small sphere of it in water absorbs with its most prominent peak at 3.56 eV, where its cross-section for each volume is 45 μm² per μm³ and ε is −1.6 + 5.9i for the polarisation that absorbs most. By 5 eV that cross-section has risen further, to 58. The sphere's plasmon needs ε₁ near −3.5 and a small ε₂.", "From 4.75 eV to 5.21 eV, ε₁ is negative for one polarisation and positive for another, and that is the widest of several such stretches. But to count as hyperbolic it has to be larger in size than ε₂ in both, and no such range is 0.05 eV wide. Within that stretch it comes nearest at 4.92 eV, where ε is −0.91 + 8.1i across c and 1.5 + 7.9i along c."]}, "run_times": {"this_property": ["r²SCAN single point with independent-particle optics (3 atoms, 972 k-points, 24 empty bands): 3.8 min on 4 vCPUs (AMD EPYC)."]}}